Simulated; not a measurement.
{"formula": "Hf2Zr3Rh2", "space_group": "C2/m", "property": "relaxed structure and formation energy", "method": {"name": "r²SCAN", "program": "dft", "known_error": "On alloys and other crystals with few anions or none in our tests, it missed measured formation enthalpies by 0.05 eV per atom and volumes by 1.5% on average. Its competing phases and elements may have used any of our builds. Put on one zero, their energies agreed within 0.13 meV per atom in nine of ten, but about one magnetic run in fifty ended in another state."}, "notes": ["A learned potential took the relaxation's first steps, and DFT finished it. No distortion of lower symmetry was looked for, except any that an order of spins or orbitals brings, so the crystal may be unstable against one.", "The values with spin–orbit coupling rest on a further run, with no atom moved. All the others leave it out.", "The hull is built from a list of measured and predicted phases of these elements, in the same method. Most of those were relaxed by a learned potential and then loosely by DFT, which in a few left the potential's cell as it was.", "In our tests the cohesive energies of 22 transition metals missed by 0.4 eV per atom on average, and a compound carries its elements' errors in proportion.", "The states at the Fermi level are averaged over about 0.1 eV.", "A label such as Zr1 counts that element's sites, in the structure's order.", "The formation energy is relative to hcp Hf, ω-Zr (lower in r²SCAN than its usual form) and fcc Rh.", "Our list of phases has no other structure of this formula, so none was compared."], "values": {"formation_energy_eV_per_atom": -0.473, "energy_above_hull_meV_per_atom": 70, "cohesive_energy_eV_per_atom": 6.28, "band_gap_eV": 0.0, "states_at_fermi_level_per_eV_per_atom": 1.18, "unenhanced_sommerfeld_coefficient_mJ_per_K2_per_mol_of_atoms": 2.77, "density_g_per_cm3": 9.71, "volume_Å3_per_atom": 20.44, "magnetic_order": "none", "formation_energy_with_spin_orbit_eV_per_atom": -0.474, "band_gap_with_spin_orbit_eV": 0.0, "states_at_fermi_level_with_spin_orbit_per_eV_per_atom": 1.18, "dimensions_of_bonding": 3, "is_polar": false, "nearest_neighbours_Å": {"Zr–Rh": 2.67, "Hf–Rh": 2.72}, "neighbours": {"Hf": "4 Rh (2 at 2.72, 1 at 3.40 and 1 at 3.55 Å, the nearest two 74° apart), 7 Zr at 3.22 to 3.55 Å and 4 Hf (2 at 3.29 and 2 at 3.33 Å)", "Zr1": "4 Rh at 2.67 Å, 6 Hf (4 at 3.22 and 2 at 3.55 Å) and 4 Zr (2 at 3.29 and 2 at 3.43 Å)", "Zr2": "3 Rh (2 at 2.70 and 1 at 2.85 Å), 6 Zr at 3.00 to 3.43 Å and 4 Hf (2 at 3.39 and 2 at 3.40 Å)", "Rh": "5 Zr (2 at 2.67, 2 at 2.70 and 1 at 2.85 Å), 3 Hf (2 at 2.72 and 1 at 3.40 Å) and 2 Rh at 3.29 Å"}, "lowest_mixture_of_other_formulas": [{"formula": "HfZrRh2", "space_group": "Cmcm", "share_of_atoms": 0.571, "formation_energy_eV_per_atom": -0.929, "structure_is_from": "OQMD"}, {"formula": "HfZr2", "space_group": "P6/mmm", "share_of_atoms": 0.429, "formation_energy_eV_per_atom": -0.03, "structure_is_from": "OQMD"}], "energy_above_that_mixture_meV_per_atom": 70}, "structure": {"cell": {"a": 11.338, "b": 3.287, "c": 8.38, "beta": 113.61}, "sites": [["Hf", "4i", 0.3416, 0, 0.18], ["Zr", "2a", 0, 0, 0], ["Zr", "4i", 0.111, 0, 0.4459], ["Rh", "4i", 0.3316, 0, 0.7685]], "relaxed_in": "r²SCAN", "before_relaxation": {"source": "a calculated one from the Alexandria database", "space_group": "C2/m", "cell": {"a": 11.3, "b": 3.303, "c": 8.398, "beta": 112.82}, "sites": [["Hf", "4i", 0.345, 0, 0.1828], ["Zr", "2a", 0, 0, 0], ["Zr", "4i", 0.1116, 0, 0.4469], ["Rh", "4i", 0.3297, 0, 0.7732]]}}, "notes_on_the_results": {"notes": ["No lower state came from starting with parallel or opposed spins. The relaxation ended with a net 0.10 μB in its cell of 7 atoms, which counts as only a trace, so the final run had no spin."]}, "run_times": {"relaxation_and_ground_state": ["The learned potential PET-MAD, first guess at the structure, which DFT may not use (7 atoms): 15 s on 4 vCPUs (AMD EPYC).", "r²SCAN single point, 17 runs (7 atoms): from 13 s (270 k-points, light settings) to 62 s (270 k-points, spin-polarised, light settings) on 4 vCPUs, summing to 11 min.", "r²SCAN single point, 5 runs: from 9 s (7 atoms, 735 k-points) to 22 s (14 atoms, 144 k-points, spin-polarised, light settings) on 16 vCPUs (AMD EPYC), summing to 91 s.", "r²SCAN relaxation, 2 runs (7 atoms, 288 k-points, spin-polarised): 38 s (7 steps) and 59 s (8 steps) on 16 vCPUs (AMD EPYC).", "r²SCAN single point with band energies (7 atoms, 288 k-points, bands at 420 k-points): 9 s on 16 vCPUs (AMD EPYC).", "r²SCAN single point with density of states (7 atoms, 135 k-points, 1,080-point k-mesh for the density of states): 11 s on 16 vCPUs (AMD EPYC).", "r²SCAN+SOC single point with density of states (7 atoms, 135 k-points, 1,080-point k-mesh for the density of states): 31 s on 16 vCPUs (Intel Xeon).", "Together these used 1.8 vCPU-hours."]}}